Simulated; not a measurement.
{"formula": "RbBi2F8", "space_group": "C2/m", "property": "relaxed structure and formation energy", "method": {"name": "r²SCAN", "program": "dft", "known_error": "On oxides and halides in our tests, it missed measured formation enthalpies by 0.07 eV per atom and volumes by 1% on average. Its competing phases and elements may have used any of our builds. Put on one zero, their energies agreed within 0.13 meV per atom in nine of ten, but about one magnetic run in fifty ended in another state."}, "notes": ["A learned potential took the relaxation's first steps, and DFT finished it. No distortion of lower symmetry was looked for, except any that an order of spins or orbitals brings, so the crystal may be unstable against one.", "The values with spin–orbit coupling rest on a further run, with no atom moved. All the others leave it out. In our tests on four compounds of Pb, formation energies lay 0.12 eV per atom below measured enthalpies on average without the coupling, and 0.03 below with it.", "The hull is built from a list of measured and predicted phases of these elements, in the same method. Most of those were relaxed by a learned potential and then loosely by DFT, which in a few left the potential's cell as it was.", "Without spin–orbit coupling, which lowers free atoms of Tl, Pb, Bi and Po, the cohesive energy is too high.", "The states at the Fermi level are averaged over about 0.1 eV.", "A label such as F1 counts that element's sites, in the structure's order.", "The formation energy is relative to bcc Rb, rhombohedral Bi and F₂ molecules.", "Our list of phases has no other structure of this formula, so none was compared."], "caution": "Some of these results are doubtful; see the notes after them.", "values": {"formation_energy_eV_per_atom": -2.54, "energy_above_hull_meV_per_atom": 49, "cohesive_energy_eV_per_atom": 3.66, "band_gap_eV": 0.0, "states_at_fermi_level_per_eV_per_atom": 0.23, "unenhanced_sommerfeld_coefficient_mJ_per_K2_per_mol_of_atoms": 0.54, "density_g_per_cm3": 6.48, "volume_Å3_per_atom": 15.26, "magnetic_order": "none", "formation_energy_with_spin_orbit_eV_per_atom": -2.43, "band_gap_with_spin_orbit_eV": 0.0, "states_at_fermi_level_with_spin_orbit_per_eV_per_atom": 0.23, "dimensions_of_bonding": 3, "is_polar": false, "nearest_neighbours_Å": {"Bi–F": 2.27, "Rb–F": 2.93}, "neighbours": {"Rb": "12 F at 2.93 to 3.06 Å [RbF₁₂ cuboctahedron]", "Bi": "8 F (2 at 2.27, 4 at 2.28 and 2 at 2.36 Å)", "F1": "2 Bi at 2.27 Å (150° apart) and 1 Rb at 2.93 Å", "F2": "2 Bi at 2.28 Å (114° apart) and 1 Rb at 2.95 Å", "F3": "2 Bi at 2.28 and 2.36 Å (114° apart) and 2 Rb at 2.97 and 3.06 Å"}, "shortest_distances_of_other_pairs_Å": {"Bi–Bi": 3.83}, "lowest_mixture_of_other_formulas": [{"formula": "RbBi3F10", "space_group": "Fm-3m", "share_of_atoms": 0.636, "formation_energy_eV_per_atom": -2.698, "structure_is_from": "the Materials Project"}, {"formula": "RbBiF6", "space_group": "R-3", "share_of_atoms": 0.364, "formation_energy_eV_per_atom": -2.399, "structure_is_from": "the Materials Project"}], "energy_above_that_mixture_meV_per_atom": 49}, "structure": {"cell": {"a": 7.104, "b": 10.858, "c": 4.397, "beta": 98.2}, "sites": [["Rb", "2a", 0, 0, 0], ["Bi", "4h", 0, 0.3235, 0.5], ["F", "4g", 0, 0.2699, 0], ["F", "4i", 0.4096, 0, 0.238], ["F", "8j", 0.1903, 0.1443, 0.5578]], "relaxed_in": "r²SCAN", "before_relaxation": {"source": "a calculated one from the Alexandria database", "space_group": "C2/m", "cell": {"a": 7.18, "b": 11.041, "c": 4.457, "beta": 97.32}, "sites": [["Rb", "2a", 0, 0, 0], ["Bi", "4h", 0, 0.324, 0.5], ["F", "4g", 0, 0.2723, 0], ["F", "4i", 0.4095, 0, 0.2415], ["F", "8j", 0.1891, 0.1455, 0.5563]]}}, "notes_on_the_results": {"notes": ["Through its 8 F, Bi shares edges with 3 Bi, and corners with 2 Bi. That count leaves out Rb.", "The relaxed crystal is itself among the listed phases, one from Alexandria.", "No lower state came from starting with parallel or opposed spins.", "Its Fermi level lies about 0.7 eV below a gap of about 4.8 eV, with 1 hole between them for every 11 atoms.", "By the formula's charges, its Bi has a partly filled s shell, so in the real crystal those ions may split into two valences and open a gap. In our tests BaBiO₃, SrBiO₃ and BiO₂ were metals with one Bi site, but had gaps in lower forms with two."]}, "run_times": {"relaxation_and_ground_state": ["The learned potential PET-MAD, first guess at the structure, which DFT may not use (11 atoms): 12 s on 4 vCPUs (Intel Xeon).", "r²SCAN single point, 4 runs (11 atoms): from 13 s (175 k-points, light settings) to 19 s (75 k-points, spin-polarised) on 4 vCPUs (Intel Xeon), summing to 64 s.", "r²SCAN single point, 8 runs: from 4 s to 20 s (both of those: 11 atoms, 175 k-points, spin-polarised, light settings) on 16 vCPUs, summing to 99 s.", "r²SCAN relaxation (11 atoms, 288 k-points, 6 steps): 8 s on 16 vCPUs (AMD EPYC).", "r²SCAN single point with band energies (11 atoms, 288 k-points, bands at 394 k-points): 7 s on 16 vCPUs (AMD EPYC).", "r²SCAN single point with density of states (11 atoms, 128 k-points, 1,024-point k-mesh for the density of states): 6 s on 16 vCPUs (AMD EPYC).", "r²SCAN+SOC single point with density of states (11 atoms, 128 k-points, 1,024-point k-mesh for the density of states): 21 s on 16 vCPUs (AMD EPYC).", "Together these used 43 vCPU-minutes."]}}